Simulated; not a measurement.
{"reaction": "Hf(OMe)4(SMe2) → Hf(OMe)4 + Me2S", "what": "Loss of SMe2 from (dimethyl sulfide)tetramethoxohafnium as a neutral molecule, in the gas", "ligands": {"OMe": "methoxo", "SMe2": "dimethyl sulfide"}, "about": "Each species is calculated as one uncharged molecule in vacuum, in its lowest form found, whatever its form in a real solid, liquid or vapour. Molecules are chosen to fill series, and some have never been made.", "series": ["Loss of SMe2 from M(OMe)4(SMe2) as a neutral molecule, in the gas", "Loss of L from Hf(OMe)4L as a neutral molecule, in the gas", "Loss of SMe2 from Hf(SMe2)Z4 as a neutral molecule, in the gas"], "method": {"program": "The DFT code, in Gaussian basis sets, with all electrons and scalar relativity (X2C).", "structures": "Shapes, conformers and spins were searched with the learned potential OrbMol-v2. The lowest few of each spin were then relaxed in PBE0-D3(BJ), which also gave the harmonic vibrations. That used x2c-TZVPPall on C and H, and the energies' basis on other atoms.", "energies": "Single points on those structures, each with a search for lower electronic states, in x2c-TZVPPall (quadruple zeta from K on) with added diffuse functions, and with no counterpoise correction. Open shells are unrestricted, and so is a singlet where that lowers it. Each species has the spin that is lowest in ωB97M-V, which is the main method. ωB97M(2) is a double hybrid.", "CCSD(T)": "On restricted Hartree–Fock orbitals, in x2c-TZVPPall, plus MP2's change on going to x2c-QZVPPall with added diffuse functions. Hf to Hg instead have cc-pwCVTZ-PP and cc-pwCVQZ-PP, with core potentials. The valence is correlated, with any shells just under it, and the rest is frozen. It isn't extrapolated to a complete basis.", "thermal_terms": "An ideal gas at 1 bar, of rigid rotors with PBE0-D3(BJ)'s unscaled harmonic vibrations. The entropy of modes under about 100 cm⁻¹ is damped by Grimme's formula. Only one conformer counts, so entropies and free energies of floppy molecules are rough. All the methods share these terms, and the spin–orbit shift.", "charges_and_bond_orders": "Intrinsic charges and spin populations come from the DFT code's own form of intrinsic atomic orbitals, and bond orders are Wiberg–Mayer indices in similar orbitals.", "spin_orbit_coupling": "Its shift is that of self-consistent two-component PBE0, in a triple-zeta basis with spin–orbit core potentials on heavy atoms. A light degenerate radical has its first-order lowering instead, and a free F, Cl or Br atom has its hydride's shift plus that lowering (an atom's from the DFT code's built-in PBE atom)."}, "check_against_measurements": "This reaction counts as unchecked, as the check had too few cases like it. On 25 measured binding enthalpies of neutral ligands (mostly CO on transition metals, and amines and ethers on group 13), ωB97M-V is off by a mean of 13 kJ/mol (12%), and misses the marks that were set beforehand.", "check_of_the_search": "Of 139 random reactions that were searched again, with 2.5 times the effort and other random starts, 0 of 263 species and 2 of 32 saddles came out over 4 kJ/mol lower. The largest fall in a barrier was 41 kJ/mol (13%). The reaction enthalpies moved by a mean of 0.1 kJ/mol (0.04%). That leaves out 1 whose repeat hadn't ended.", "products_less_reactants": {"enthalpy_at_298_K_kJ_per_mol": {"ωB97M-V": 41.8, "PBE0-D3(BJ)": 40.3, "r²SCAN-D4": 42.6, "ωB97M(2)": 43.0, "CCSD(T)": 39.8}, "agreement": "The 5 values agree on its sign. They span 3 kJ/mol, or 8% of ωB97M-V's.", "its_parts_kJ_per_mol": {"ωB97M-V electronic energy": 46.3, "spin–orbit shift": 0.0, "PBE0-D3(BJ) zero-point energy": -3.8, "heating to 298 K": -0.6}, "PBE0-D3(BJ)_entropy_at_298_K_J_per_mol_K": 148, "ωB97M-V_Gibbs_energy_at_1_bar_kJ_per_mol": {"298 K": -2, "500 K": -33, "700 K": -64}, "D3(BJ)_dispersion's_part_of_PBE0's_value_kJ_per_mol": 23.2}, "the_broken_bond_in_PBE0-D3(BJ)": {"ligand": "SMe2", "distances_Å": {"Hf–S": 2.875}, "bond_order": 0.27, "relaxed_force_constant_N_per_m": 35, "ligand's_intrinsic_charge_e": 0.16, "ligand's_Bader_charge_e": 0.06, "electronic_energy_to_part_the_unrelaxed_fragments_kJ_per_mol": 74, "their_relaxation_afterwards_kJ_per_mol": {"the rest": -29, "the ligand": -1}}, "ceilings_on_the_rate": {"method": "A rough ceiling, as no path was searched: the equilibrium constant, times the rate at which the two products would rejoin if every collision of hard spheres 5 Å across did so, and at most kT/h. A barrier to rejoining, a change of spin or the need to line up makes the real rate lower, perhaps by powers of ten. It's the forward rate alone, in the high-pressure limit, so a small molecule at a reactor's pressure can be far slower, and a surface far faster. The rates aren't checked against measurements, and an error of 10 kJ/mol changes one 8-fold at 300 °C. The methods share their entropies, whose error can be tenfold too, and isn't in the spread.", "200 °C": {"log10_of_the_rate_per_s": {"ωB97M-V": 13.0, "PBE0-D3(BJ)": 13.0, "r²SCAN-D4": 12.9, "ωB97M(2)": 12.8, "CCSD(T)": 13.0}, "spread_across_methods_in_powers_of_ten": 0.2, "at the cap that kT/h sets": ["PBE0-D3(BJ)", "CCSD(T)"], "in_ωB97M-V": {"set_by": "the products' parting", "ΔH_kJ_per_mol": 39, "log10_of_the_prefactor_of_exp(−ΔH/RT)_per_s": 17.3}}, "300 °C": "In every method it's at the cap that kT/h sets, 10^13.1 per s, so the energies don't limit it.", "400 °C": "In every method it's at the cap that kT/h sets, 10^13.1 per s, so the energies don't limit it."}, "species": [{"species": "Hf(OMe)4(SMe2)", "name": "(dimethyl sulfide)tetramethoxohafnium", "formula": "C6H18HfO4S", "spin": "singlet", "starts_relaxed": {"by the learned potential": 56, "by DFT, until clearly higher": 3}, "in_PBE0-D3(BJ)": {"bonds_to_the_centre": [{"ligand": "OMe", "count": 2, "distances_Å": {"Hf–O": 1.938}, "bond_order": 0.92, "relaxed_force_constant_N_per_m": 325, "ligand's_intrinsic_charge_e": -0.42}, {"ligand": "OMe", "count": 1, "distances_Å": {"Hf–O": 1.919}, "bond_order": 0.98, "relaxed_force_constant_N_per_m": 370, "ligand's_intrinsic_charge_e": -0.37}, {"ligand": "OMe", "count": 1, "distances_Å": {"Hf–O": 1.965}, "bond_order": 0.85, "relaxed_force_constant_N_per_m": 270, "ligand's_intrinsic_charge_e": -0.46}, {"ligand": "SMe2", "count": 1, "distances_Å": {"Hf–S": 2.875}, "bond_order": 0.27, "relaxed_force_constant_N_per_m": 35, "ligand's_intrinsic_charge_e": 0.16}], "angles_degrees": {"O–Hf–O": [99, 102, 103, 114, 116, 119], "O–Hf–S": [78, 79, 80, 178]}, "centre's_charge_e": {"intrinsic": 1.52, "Bader": 2.67}, "dipole_moment_D": 1.75, "highest_filled_level_eV": -6.85, "orbital_gap_eV": 6.6, "zero_point_energy_kJ_per_mol": 635.8, "entropy_at_298_K_J_per_mol_K": 665, "strongest_harmonic_infrared_bands_[cm⁻¹,km/mol]": [[1168, 276], [1207, 474], [1220, 592], [1259, 224], [2986, 394]], "atoms_Å": "Hf 0.000 0.000 0.000; C -0.483 0.613 3.185; O -0.034 0.412 1.893; H -0.216 1.615 3.542; H -1.574 0.508 3.253; H -0.038 -0.115 3.873; C 3.170 -0.833 -0.190; O 1.825 -0.521 -0.279; H 3.767 -0.171 -0.827; H 3.532 -0.729 0.839; H 3.354 -1.864 -0.512; C -0.992 -2.837 -1.199; O -0.954 -1.572 -0.634; H -1.520 -3.539 -0.544; H 0.015 -3.232 -1.376; H -1.518 -2.818 -2.161; C 0.708 2.235 -2.122; O -0.086 1.543 -1.213; H 1.712 1.802 -2.200; H 0.817 3.284 -1.823; H 0.258 2.220 -3.122; C -2.611 2.568 0.547; S -2.746 0.794 0.311; C -3.284 0.743 -1.400; H -2.230 2.728 1.555; H -3.589 3.040 0.453; H -1.906 2.976 -0.176; H -2.565 1.274 -2.022; H -4.280 1.173 -1.499; H -3.305 -0.307 -1.688"}}, {"species": "Hf(OMe)4", "name": "tetramethoxohafnium", "formula": "C4H12HfO4", "spin": "singlet", "starts_relaxed": {"by the learned potential": 32, "by DFT, until clearly higher": 1}, "in_PBE0-D3(BJ)": {"bonds_to_the_centre": [{"ligand": "OMe", "count": 4, "distances_Å": {"Hf–O": 1.915}, "bond_order": 0.96, "relaxed_force_constant_N_per_m": 408, "ligand's_intrinsic_charge_e": -0.39}], "angles_degrees": {"O–Hf–O": [109, 110]}, "centre's_charge_e": {"intrinsic": 1.58, "Bader": 2.69}, "dipole_moment_D": 0.06, "highest_filled_level_eV": -7.51, "orbital_gap_eV": 7.24, "zero_point_energy_kJ_per_mol": 433.2, "entropy_at_298_K_J_per_mol_K": 530, "strongest_harmonic_infrared_bands_[cm⁻¹,km/mol]": [[210, 117], [489, 280], [1229, 2054], [3002, 508], [3067, 325]], "atoms_Å": "Hf 0.000 0.000 0.000; C -1.729 -0.359 2.786; O -1.004 -0.218 1.616; H -2.666 -0.895 2.602; H -1.158 -0.920 3.533; H -1.976 0.620 3.212; C -1.537 -1.519 -2.493; O -0.899 -0.893 -1.437; H -1.780 -0.801 -3.283; H -0.901 -2.298 -2.926; H -2.470 -1.989 -2.163; C 3.018 -1.276 0.395; O 1.749 -0.748 0.228; H 3.200 -2.086 -0.318; H 3.142 -1.680 1.406; H 3.783 -0.508 0.240; C 0.259 3.214 -0.699; O 0.148 1.866 -0.403; H 1.310 3.503 -0.807; H -0.257 3.451 -1.635; H -0.182 3.825 0.096"}}, {"species": "Me2S", "name": "dimethyl sulfide", "formula": "C2H6S", "smiles": "CSC", "spin": "singlet"}], "run_times": ["search over shapes, conformers and spins, with the learned potential OrbMol-v2, 3 runs (9 to 30 atoms): 14 to 538 s each on 4 vCPUs (AMD EPYC).", "PBE0-D3(BJ) relaxations and vibrations, in the DFT code (30 atoms): 782 s on 16 vCPUs (AMD EPYC).", "single points in four functionals, with PBE0's charges and bond orders, in the DFT code (30 atoms): 213 s on 16 vCPUs (AMD EPYC).", "PBE0-D3(BJ) relaxations and vibrations, in the DFT code (21 atoms): 184 s on 8 vCPUs (AMD EPYC).", "single points in four functionals, with PBE0's charges and bond orders, in the DFT code (21 atoms): 114 s on 8 vCPUs (AMD EPYC).", "PBE0-D3(BJ) relaxations and vibrations, in the DFT code (9 atoms): 12 s on 4 vCPUs (AMD EPYC).", "single points in four functionals, with PBE0's charges and bond orders, in the DFT code (9 atoms): 29 s on 4 vCPUs (AMD EPYC).", "PBE0 single points without and with spin–orbit coupling, in the DFT code (30 atoms): 30 s on 16 vCPUs (AMD EPYC).", "CCSD(T) in a triple-zeta basis, and MP2 in a quadruple-zeta one, in the DFT code (30 atoms): 59 s on one H100.", "PBE0 single points without and with spin–orbit coupling, in the DFT code (21 atoms): 9 s on 8 vCPUs (AMD EPYC).", "CCSD(T) in a triple-zeta basis, and MP2 in a quadruple-zeta one, in the DFT code (21 atoms): 528 s on 32 vCPUs (AMD EPYC).", "PBE0 single points without and with spin–orbit coupling, in the DFT code (9 atoms): 4 s on 4 vCPUs (AMD EPYC).", "CCSD(T) in a triple-zeta basis, and MP2 in a quadruple-zeta one, in the DFT code (9 atoms): 10 s on 8 vCPUs (AMD EPYC).", "PBE0-D3(BJ) single points of the two unrelaxed fragments, in the DFT code (21 atoms): 39 s on 8 vCPUs (AMD EPYC)."]}